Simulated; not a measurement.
{"formula": "Ca2ZnO3", "space_group": "Immm", "property": "electronic permittivity and Born charges", "method": {"name": "HSE06 perturbation theory, with the ions held, on the structure from r²SCAN", "program": "dft", "known_error": "In our tests of HSE06 on 19 crystals without moments, the electronic permittivity was typically 2% from the measured one, and at worst 35% too low."}, "notes": ["The indices and the reflectance, at normal incidence, hold well below the gap and above the vibrations, and the polarisability is by Clausius and Mossotti's relation. A single permittivity is a mean over directions, and the single index and the reflectance follow from the mean electronic permittivity. The principal indices are listed lowest first, and the birefringence is their spread.", "Tensors have x along a and y in the plane of a and b, and a Born tensor is that of the atom at its site's listed position, with a row for each direction of the field. An element's sites are numbered in the structure's order.", "The remaining notes are on the crystal's structure and ground state.", "The gap in r²SCAN is typically 20 to 30% too narrow, by our tests."], "caution": "Some of these results are doubtful; see the notes after them.", "values": {"electronic_permittivity": 3.74, "refractive_index": 1.93, "principal_refractive_indices": [1.916, 1.935, 1.948], "birefringence": 0.033, "reflectance_below_the_gap": 0.101, "electronic_polarisability_Å3_per_formula_unit": 8.45, "electronic_permittivity_tensor": [[3.8, 0, 0], [0, 3.75, 0], [0, 0, 3.67]], "born_charges_e": [{"site": "Ca", "mean": 2.36, "tensor": [[2.31, 0, 0], [0, 2.3, 0], [0, 0, 2.45]]}, {"site": "Zn", "mean": 2.38, "tensor": [[2.56, 0, 0], [0, 2.44, 0], [0, 0, 2.14]]}, {"site": "O1", "mean": -2.39, "tensor": [[-2.35, 0, 0], [0, -2.5, 0], [0, 0, -2.33]]}, {"site": "O2", "mean": -2.35, "tensor": [[-2.42, 0, 0], [0, -2.27, 0], [0, 0, -2.35]]}]}, "structure": {"cell": {"a": 3.251, "b": 4.703, "c": 9.702}, "sites": [["Ca", "4i", 0, 0, 0.3353], ["Zn", "2a", 0, 0, 0], ["O", "2d", 0.5, 0, 0.5], ["O", "4j", 0.5, 0, 0.1529]], "relaxed_in": "r²SCAN", "starting_structure": "a calculated one from the Alexandria database"}, "ground_state": {"method": "r²SCAN", "program": "dft", "energy_above_hull_meV_per_atom": 90, "magnetic_order": "none"}, "notes_on_the_results": {"notes": ["The structure's stability wasn't tested in HSE06. In r²SCAN a vibration at Γ is imaginary, at 126i cm⁻¹.", "The remaining notes are on the crystal's structure and ground state.", "The crystal's relaxation began in space group C2/m with 6 atoms in the primitive cell, and ended within 0.03 Å of the higher symmetry of space group Immm."]}, "run_times": {"this_property": ["HSE06 single point (6 atoms, 36 k-points): 5 s on 16 vCPUs (Intel Xeon).", "HSE06 DFPT permittivity and Born charges with their ground state (6 atoms, 36 k-points, further k-points of its own for the field's response): 55 s on 16 vCPUs (Intel Xeon).", "Together these used 16 vCPU-minutes."]}}